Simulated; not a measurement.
{"film": "amorphous InGaZnO₄ of low density (5.24 g/cm³)", "defect": "one added H", "method": "Plane-wave PAW DFT in VASP 6.6.1, with the potentials In_d, Ga_d_GW, Zn, O and H, at 450 eV, in a periodic amorphous cell of about 72 metal atoms, made self-consistent at the one k-point (¼, ¼, ¼). Each run begins with a rough one in PBEsol, which in a charged cell gives a BRMIX warning, as it starts from neutral atoms. Every run is a single point at a structure that r²SCAN relaxed in our DFT code, in a cell that a learned potential had quenched. A defect's structure is a minimum from a search about one site. It needn't be the lowest there, nor its charge the stable one. The cell has one defect for about 100 O, and a uniform background cancels any charge. Its O are matched to the perfect film's by the least movement, which also names any vacant site, and a distance from the defect is from the nearest of that site and its H. r²SCAN and LAK are meta-GGAs, and HSE06 is a screened hybrid. A quadrupole coupling, as NMR sees it, is C_Q = eQV_zz/h, where V_zz is the largest principal value in size of the electric field gradient at the nucleus, with the atoms at rest and no spin. η is that tensor's asymmetry, from 0 to 1, and near 1 the sign of C_Q means little. Q is 2.85783 for ²H, −25.58 for ¹⁷O, 772 for ¹¹⁵In, 107 for ⁷¹Ga and 122 for ⁶⁷Zn, in mb (Pyykkö, Mol. Phys. 116, 1328, 2018), the last good to 8%. The cores are frozen, so their polarisation is left out. The atoms described are any H, any hydroxyl's O, the nearest metal to any H on metal and, where electrons are trapped, the nearby metal or pair of metals whose spheres gain most s electrons in r²SCAN. Beside an H, those must also match the metals that hold the electrons in our DFT code. If that leaves no O or no metal, the most changed one is added, which is that within 4 Å whose 1s level the defect moves most, up or down. In, Ga and Zn count as bonded to O within 2.65, 2.35 and 2.5 Å, and to H within 2.45, 2.2 and 2.25, and H to O within 1.3.", "film's_making": "The film is modelled by 8 cubic, periodic and stoichiometric cells of 168 atoms, with no surface and no hydrogen of their own. A learned potential cooled each from a melt, at 10 K/ps from 1,900 to 700 K, in a swollen box that it then released, which left it less dense, with wider voids. r²SCAN relaxed the cells to zero pressure, though a cube keeps a shear stress of about 1 GPa, and aged them: it put a vacancy (neutral, and +2) or a proton at each O, or a hydride beside each metal atom, relaxed, undid that and relaxed again, and kept any form that was over 0.04 eV lower with no O–O or metal–metal bond. A wider search can still find lower ones. A sputtered or ALD film isn't made so, and its structure may differ.", "known_errors": "Against PySCF's r²SCAN with all electrons in 11 small molecules, the gradients at In, Ga and Zn were on average 10 to 12% too small with the usual potentials, and 2 to 4% with semicore ones, which free the next s and p shells. With either they were about 4% too small at O, and 3% too large at H. In four cells of amorphous InGaZnO₄, semicore potentials raised In's by 10%, Ga's by 9% and Zn's by 4%. No value here is corrected for that. In five defects' cells with the usual potentials, a cutoff of 600 eV or four k-points moved an element's in r²SCAN by under 1% on average. No larger cell was tried, and no second code has repeated a film.", "lab_check": "Against seven measured couplings of Zn, Ga and O in crystalline oxides and hydroxides, r²SCAN's median miss was 20%, which misses our bar of 15%, LAK's 20% and HSE06's 18%. r²SCAN's were 20 to 26% too small at three Ga, 43% at the one Zn, and up to 17% too large at three O. With semicore potentials, which we tried afterwards, its median miss was 18%. We found none at In or H, or in a film.", "series": "Quadrupole couplings: added H atoms in amorphous InGaZnO₄ of low density (5.24 g/cm³)", "cell": {"name": "cell 2, site 98", "atoms_with_no_defect": "In24 Ga24 Zn24 O96", "side_Å": 13.11, "film's_density_g/cm³": 5.24}, "charge": "−1", "hydrogen_is": "H on metal", "atoms_within_4_Å_of_the_defect_or_described_below,_by_their_numbers_in_this_cell,_xyz_in_Å": "H 168: 0.00 0.00 0.00; Zn 49: -0.39 -0.51 1.51; In 10: -0.83 1.38 -1.11; O 99: -2.31 -0.17 -1.47; O 98: 0.92 -2.04 1.59; O 138: 0.87 0.96 -2.42; O 112: 0.36 2.79 -0.12; O 119: -2.35 -0.71 1.43; O 94: 1.79 -1.69 -1.53; Ga 44: 2.09 -2.05 0.22; O 111: -0.05 0.92 2.83; Ga 38: 2.32 -0.02 -2.03; O 78: -2.17 2.45 0.33; O 86: 3.10 0.95 -0.61; In 20: -0.19 2.74 1.87; Ga 41: -3.04 -1.37 -0.21; Zn 60: 2.25 2.57 -0.01", "about_this_form": ["This form came from a search for H on metal, which usually isn't the lowest at this charge: in r²SCAN a hydroxyl beside a metal–metal bond is often lower."], "nuclei": [{"nucleus": "²H of atom 168", "is": "an H on metal", "neighbours_(and_how_many_O_each_metal_has)": "Zn at 1.64 Å (3 O), In at 1.96 Å (5 O); nearest O at 2.74 and 2.74 Å", "C_Q_MHz": {"r²SCAN": 0.063, "LAK": 0.065, "HSE06": 0.065}, "η": {"r²SCAN": 0.32, "LAK": 0.32, "HSE06": 0.32}}, {"nucleus": "¹⁷O of atom 112", "is": "the most changed O within 4 Å", "neighbours_(and_how_many_O_each_metal_has)": "Zn at 1.91 Å (4 O), In at 2.06 Å (5 O), In at 2.10 Å (5 O)", "from_the_defect_Å": 2.82, "in_the_perfect_film": "Zn at 2.03 Å (4 O), Zn at 2.09 Å (4 O), In at 2.09 Å (5 O), In at 2.16 Å (4 O)", "moved_from_there_Å": 1.62, "in_the_perfect_film_in_r²SCAN": {"C_Q_MHz": 2.23, "η": 0.92}, "C_Q_MHz": {"r²SCAN": 2.33, "LAK": 2.08, "HSE06": 2.49}, "η": {"r²SCAN": 0.88, "LAK": 0.96, "HSE06": 0.87}}, {"nucleus": "⁶⁷Zn of atom 49", "is": "the nearest metal to an H on metal", "neighbours": "O at 1.97, 1.97 and 2.02 Å; H at 1.64 Å; nearest metal Zn at 3.10 Å", "from_the_defect_Å": 1.64, "in_the_perfect_film": "O at 1.98, 1.98, 1.98 and 2.09 Å; nearest metal Zn at 3.00 Å", "moved_from_there_Å": 0.27, "in_the_perfect_film_in_r²SCAN": {"C_Q_MHz": 18.4, "η": 0.28}, "C_Q_MHz": {"r²SCAN": 9.7, "LAK": 9.6, "HSE06": 9.6}, "η": {"r²SCAN": 0.2, "LAK": 0.24, "HSE06": 0.25}}], "other_atoms_within_4_Å": {"columns": "the atom (and its neighbours), its distance from the defect in Å, C_Q in MHz in the perfect film in r²SCAN, the same here in r²SCAN, LAK and HSE06, and η here in r²SCAN", "rows": ["In 10 (5 O and 1 H, was 5 O) 1.96 104 -84 -83 -89 0.54", "O 99 (In2Ga) 2.74 5.34 5.16 4.72 5.43 0.39", "O 98 (InGaZn) 2.74 6.07 5.76 5.28 6.04 0.25", "O 138 (In2Ga) 2.75 4.87 4.78 4.39 5.02 0.18", "O 119 (Ga2Zn) 2.84 5.29 4.60 4.27 4.76 0.59", "O 94 (Ga2Zn) 2.90 5.55 6.02 5.59 6.18 0.54", "Ga 44 (4 O) 2.94 21.1 -25.1 -25.1 -26.3 0.81", "O 111 (InZn2) 2.97 -4.84 5.75 5.36 5.93 0.79", "Ga 38 (4 O) 3.08 13.5 13.2 13.2 13.6 0.77", "O 78 (In3Zn, was In2Zn) 3.29 4.15 -3.41 -3.07 -3.66 0.67", "O 86 (Ga2Zn) 3.30 5.46 5.71 5.33 5.92 0.34", "In 20 (5 O, was 4 O) 3.32 -425 381 377 404 0.60", "Ga 41 (4 O) 3.34 -18.3 -19.4 -19.5 -20.1 0.58", "Zn 60 (4 O) 3.42 19.9 18.2 18.5 18.4 0.37"]}, "run_times": ["r²SCAN ground state, with core levels and field gradients, in VASP, 2 runs (168 to 169 atoms): 529 to 1,088 s each on 16 vCPUs (AMD EPYC, Intel Xeon).", "LAK ground state, with core levels and field gradients, in VASP (169 atoms): 650 s on 16 vCPUs (AMD EPYC).", "HSE06 ground state, with core levels and field gradients, in VASP (169 atoms): 3,601 s on 16 vCPUs (AMD EPYC)."]}